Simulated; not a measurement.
{"formula": "ErSi", "space_group": "Cmcm", "property": "relaxed structure and ground state", "method": {"name": "r²SCAN", "program": "our DFT code", "in_general": "The crystal is relaxed with density functional theory in our DFT code, a plane-wave PAW code, using r²SCAN, a meta-GGA functional, with spin. DFT starts from a learned potential's guess (PET-MAD or PET-OMat) where that lies near the starting structure, and from the starting structure too where the guess goes far. A few collinear magnetic orders are tried wherever a moment survives, and the relaxation keeps the starting symmetry unless such an order lowers it. All this is at 0 K, for perfectly ordered crystals, without zero-point energy, spin–orbit coupling, a Hubbard U or long-range dispersion forces.", "caveats": ["Holding 4f in the core leaves false steps in formation energy. Beyond La's own error against measurement, our sesquioxides in plain r²SCAN are bound too weakly by 0.4 eV for each Pr, 0.25 for Nd and 0.1 for Sm, and too strongly by up to 0.1 for Tb to Er and 0.2 for Tm.", "The steps are smaller in alloys. The energy above competing phases mostly cancels these steps. A frozen 4f shell overstates the lanthanides' contraction. In our r²SCAN tests against measured cells, insulators' volumes were typically 2% too large with Pr or Nd and 1 to 2% too small with Dy to Tm, against 0.5% too large with Y, La or Lu.", "Our PAW files hold the 4f electrons of Er in the core, as those of a trivalent ion, so its 4f moments and levels are left out unless a method treats that shell by name."]}, "notes": ["Er is calculated as trivalent, with its 4f electrons held in the core, so their moment and levels are left out. Its PAW file is pslibrary's, regenerated by Quantum ESPRESSO 7.5's atomic code with an added f projector that was set by agreement with VASP.", "Holding 4f in the core leaves false steps in formation energy. Beyond La's own error against measurement, our sesquioxides in plain r²SCAN are bound too weakly by 0.4 eV for each Pr, 0.25 for Nd and 0.1 for Sm, and too strongly by up to 0.1 for Tb to Er and 0.2 for Tm. Gd's and Lu's, with 4f in the valence, are 0.15 and 0.2 too weak on that scale. The steps are smaller in alloys. The energy above competing phases mostly cancels these steps. A frozen 4f shell overstates the lanthanides' contraction. In our r²SCAN tests against measured cells, insulators' volumes were typically 2% too large with Pr or Nd and 1 to 2% too small with Dy to Tm, against 0.5% too large with Y, La or Lu."], "structure": {"cell": {"a": 4.221, "b": 10.402, "c": 3.795}, "sites": [["Er", "4c", 0, 0.1403, 0.25], ["Si", "4c", 0, 0.423, 0.25]], "relaxed_in": "r²SCAN", "starting_structure": "a measured one from the Crystallography Open Database", "before_relaxation": {"space_group": "Cmcm", "cell": {"a": 4.195, "b": 10.353, "c": 3.779}, "sites": [["Er", "4c", 0, 0.142, 0.25], ["Si", "4c", 0, 0.413, 0.25]]}}, "values": {"volume_Å3_per_atom": 20.83, "density_g_per_cm3": 7.79, "band_gap_eV": 0.0, "magnetic_order_without_4f_moments": "none"}, "measured": ["Measured at an unlisted temperature: a = 4.195 Å, b = 10.353 Å and c = 3.779 Å (Thuéry et al., Journal of Magnetism and Magnetic Materials 109, 197, 1992; COD 1528129). The relaxed volume is 1.5% larger. In the measured cell, the relaxed fractional coordinates put every atom within 0.11 Å of its measured place."], "notes_on_the_results": {"notes": ["Relaxed ErSi: space group Cmcm, 4 atoms in the primitive cell, 20.83 Å³ per atom, 7.79 g/cm³", "Neighbours: Er has 7 Si (4 at 2.91, 1 at 2.94 and 2 at 3.09 Å) and 6 Er (2 at 3.48 and 4 at 3.64 Å). Si has 2 Si at 2.48 Å (100° apart) and 7 Er (4 at 2.91, 1 at 2.94 and 2 at 3.09 Å).", "Formation energy: −0.901 eV per atom, from hcp Er (space group P6_3/mmc) and Si (space group Fd-3m).", "Magnetism: no moments. No lower state came from starting with parallel or opposed spins. Er's 4f moment is left out, since its 4f electrons are held in the core.", "Band gap (r²SCAN): none, so it is a metal. The density of states at the Fermi level, averaged over about 0.1 eV, is 0.45 per eV per atom."]}, "run_times": {"this_calculation": ["Our DFT code, r²SCAN single point, 10 runs: from 3 s (4 atoms, 432 k-points, light settings) to 7 s (8 atoms, 216 k-points, spin-polarised, light settings) on 4 vCPUs (AMD EPYC), summing to 52 s.", "Our DFT code, r²SCAN single point, 2 runs (8 atoms, spin-polarised, light settings): 6 s (240 k-points) and 7 s (200 k-points) on 16 vCPUs.", "Our DFT code, r²SCAN relaxation (4 atoms, 448 k-points, 5 steps): 10 s on 4 vCPUs (AMD EPYC).", "Our DFT code, r²SCAN relaxation (4 atoms, 2,600 k-points, 5 steps): 15 s on 16 vCPUs (Intel Xeon).", "Our DFT code, r²SCAN single point with band energies (4 atoms, 576 k-points, bands at 415 k-points): 12 s on 4 vCPUs (AMD EPYC).", "Together these used 12 vCPU-minutes."]}}